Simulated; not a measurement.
{"formula": "MnNb3O8", "space_group": "Cm", "property": "relaxed structure and formation energy", "method": {"name": "r²SCAN+U (U = 1.7 eV on Mn)", "program": "dft", "known_error": "On oxides and halides with a U in our tests, it missed measured formation enthalpies by 0.03 eV per atom and volumes by 1% on average. Its competing phases and elements may have used any of our builds. Put on one zero, their energies agreed within 0.13 meV per atom in nine of ten, but about one magnetic run in fifty ended in another state."}, "notes": ["A learned potential took the relaxation's first steps, and DFT finished it. No distortion of lower symmetry was looked for, except any that an order of spins or orbitals brings, so the crystal may be unstable against one.", "The hull is built from a list of measured and predicted phases of these elements, in the same method. Most of those were relaxed by a learned potential and then loosely by DFT, which in a few left the potential's cell as it was.", "The energies of the metals with a U, and of O₂, F₂ and Cl₂, each have a shift that is fitted to measured formation enthalpies.", "A label such as Nb1 counts that element's sites, in the structure's order.", "The formation energy is relative to Mn's fitted energy, bcc Nb and O₂'s fitted energy.", "Our list of phases has no other structure of this formula, so none was compared.", "In our tests on oxides, the gap in r²SCAN with a U missed measured ones by 0.5 eV on average, and was about as often too wide as too narrow.", "r²SCAN+U can choose the wrong magnetic order, or give one to a crystal that really has none."], "caution": "Some of these results are doubtful; see the notes after them.", "structure": {"cell": {"a": 12.959, "b": 3.888, "c": 6.83, "beta": 106.57}, "sites": [["Mn", "2a", 0, 0, 0], ["Nb", "2a", 0.092, 0, 0.5745], ["Nb", "2a", 0.2941, 0, 0.0064], ["Nb", "2a", 0.3884, 0, 0.5887], ["O", "2a", 0.0627, 0, 0.3051], ["O", "2a", 0.144, 0, 0.9163], ["O", "2a", 0.2479, 0, 0.6469], ["O", "2a", 0.3306, 0, 0.2995], ["O", "2a", 0.4349, 0, 0.9142], ["O", "2a", 0.5534, 0, 0.6014], ["O", "2a", 0.8178, 0, 0.001], ["O", "2a", 0.9339, 0, 0.6187]], "relaxed_in": "r²SCAN+U (U = 1.7 eV on Mn)", "before_relaxation": {"source": "a calculated one from the Alexandria database", "space_group": "Cm", "cell": {"a": 13.129, "b": 3.935, "c": 6.949, "beta": 106.64}, "sites": [["Mn", "2a", 0, 0, 0], ["Nb", "2a", 0.0912, 0, 0.5742], ["Nb", "2a", 0.2944, 0, 0.0083], ["Nb", "2a", 0.3871, 0, 0.5884], ["O", "2a", 0.0629, 0, 0.3051], ["O", "2a", 0.1438, 0, 0.9161], ["O", "2a", 0.2478, 0, 0.6459], ["O", "2a", 0.33, 0, 0.3015], ["O", "2a", 0.4349, 0, 0.9141], ["O", "2a", 0.5522, 0, 0.6015], ["O", "2a", 0.8194, 0, 0.0062], ["O", "2a", 0.9326, 0, 0.6161]]}}, "values": {"formation_energy_eV_per_atom": -2.809, "energy_above_hull_meV_per_atom": 60, "band_gap_eV": 0.08, "gap_is_direct": false, "least_direct_gap_eV": 0.16, "density_g_per_cm3": 4.65, "volume_Å3_per_atom": 13.74, "magnetic_order": "ferrimagnetic", "kind_of_order_is_decided_in_this_method": false, "net_moment_μB_per_formula_unit": 1.0, "dimensions_of_bonding": 3, "is_polar": true, "nearest_neighbours_Å": {"Nb–O": 1.77, "Mn–O": 2.01}, "neighbours": {"Mn": "6 O at 2.01 to 2.50 Å", "Nb1 and Nb3": "6 O at 1.77 to 2.24 Å [NbO₆ octahedron, uneven bonds, angles 74 to 104°]", "Nb2": "6 O (5 at 1.87 to 2.09 and 1 at 2.36 Å) [NbO₆ octahedron, uneven bonds, angles 71 to 110°]", "O1": "1 Nb at 1.77 Å and 1 Mn at 2.01 Å (Nb–O–Mn 169°)", "O2": "2 Nb at 1.87 and 2.24 Å and 1 Mn at 2.10 Å", "O3": "3 Nb (1 at 1.94, 1 at 1.97 and 1 at 2.36 Å, the nearest two 155° apart)", "O4": "2 Nb at 1.90 and 1.92 Å (172° apart)", "O5": "2 Nb at 2.09 and 2.13 Å and 2 Mn at 2.13 Å", "O6": "3 Nb (2 at 2.03 and 1 at 2.12 Å)", "O7": "2 Nb at 1.97 Å (161° apart) and 1 Mn at 2.36 Å", "O8": "3 Nb (2 at 2.03 and 1 at 2.15 Å) and 1 Mn at 2.50 Å"}, "shortest_distances_of_other_pairs_Å": {"Nb–Nb": 3.3, "Mn–Nb": 3.31, "Mn–Mn": 3.89}, "lowest_mixture_of_other_formulas": [{"formula": "MnNb2O6", "space_group": "Pbcn", "share_of_atoms": 0.75, "formation_energy_eV_per_atom": -2.861, "structure_is_from": "the Materials Project"}, {"formula": "NbO2", "space_group": "I4_1/a", "share_of_atoms": 0.25, "formation_energy_eV_per_atom": -2.891, "structure_is_from": "the Materials Project"}], "energy_above_that_mixture_meV_per_atom": 60}, "notes_on_the_results": {"notes": ["Through its 6 O, Mn shares edges with 5 Nb, and corners with 2 Mn (Mn–O–Mn 131°) and 2 Nb. Through its 6 O, Nb1 shares edges with 1 Mn and 3 Nb, and corners with 1 Mn and 3 Nb (Nb–O–Nb 147 to 155°). Through its 6 O, Nb2 shares edges with 2 Mn and 2 Nb, and corners with 1 Mn and 3 Nb (Nb–O–Nb 161 to 172°). Through its 6 O, Nb3 shares edges with 2 Mn and 3 Nb, and corners with 4 Nb (Nb–O–Nb 147 to 172°).", "The magnetic order is undecided, since the lowest states are too close to rank with confidence.", "Occupations of the d shells' natural orbitals, out of 1 for each spin, with U = 1.7 eV on Mn: Mn, majority 0.99 × 4, 0.98 and minority 0.08 × 2, 0.05, 0.03 × 2.", "The electrons with a U may settle in several states, and this is the lowest that a search found in this cell.", "The band gap runs from the top of the valence bands in the majority spin to the bottom of the conduction bands in the other. Its gap is called direct or indirect in the zone of the magnetic cell, which is twice as large as the crystal's primitive cell and folds its bands."]}, "run_times": {"relaxation_and_ground_state": ["The learned potential PET-OMat, first guess at the structure, which DFT may not use (12 atoms): 10 s on 4 vCPUs (AMD EPYC).", "r²SCAN+U single point, 4 runs (spin-polarised): from 18 s (12 atoms, 72 k-points) to 26 s (24 atoms, 18 k-points, light settings) on 4 vCPUs (AMD EPYC), summing to 90 s.", "r²SCAN+U single point, 14 runs (spin-polarised): from 11 s (12 atoms, 200 k-points, light settings) to 2.4 min (24 atoms, 320 k-points) on 16 vCPUs (AMD EPYC), summing to 7.8 min.", "r²SCAN+U search for the lowest filling of the orbitals, 2 runs (spin-polarised, light settings): 21 s (12 atoms, 16 k-points) and 44 s (24 atoms, 12 k-points) on 4 vCPUs (AMD EPYC).", "r²SCAN+U relaxation, 3 runs (spin-polarised): from 22 s (12 atoms, 120 k-points, 7 steps) to 60 s (24 atoms, 72 k-points, 5 steps) on 16 vCPUs, summing to 1.7 min.", "r²SCAN+U single point with band energies, 4 runs (24 atoms, 320 k-points, spin-polarised): from 2.1 min (bands at 15 k-points) to 3.7 min (bands at 387 k-points) on 16 vCPUs (AMD EPYC), summing to 11 min.", "Together these used 5.6 vCPU-hours."]}}